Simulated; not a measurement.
{"formula": "Zr2CSe", "space_group": "R3m", "property": "orbital make-up of the electronic states", "method": {"name": "r²SCAN, with Löwdin's projections of the states", "program": "our DFT code", "known_error": "In our tests on 61 crystals, our DFT code and VASP agreed within 0.05 eV on a centre and 1 point on a share nine times in ten, but another choice of orbitals often changes a share by 10 to 60% of itself, and typically moves a centre by 0.1 eV, or by 0.3 for an early metal's d and 0.7 for a metal's p."}, "notes": ["Our DFT code projects the states on free atoms' orbitals, made orthogonal by Löwdin's method, and our own script averages over energy, so counts and shares are approximate.", "A shell's centre is the mean energy of the middle 80% of its filled states, over all its element's atoms, and its marks are the means around their 10% and 90% points. Its count includes its share of the bonds, so a formally empty shell has one too.", "Energies are from the Fermi level, and states are counted down to −17 eV. A shell may have gaps between its marks, so its centre is a mean and needn't be a level. Weight in a distant band can pull a mark far out, and the centre too.", "Densities of states are of both spins, and are converged to about 5%, except beside narrow peaks and in dips. Those at the Fermi level are averaged over about 0.1 eV, so beside a steep edge they take in its tail.", "The rest of the states lies in shells that aren't named, such as most elements' outer s, or in no orbital, as between the atoms. Most metals' empty p shells aren't projected on, so their neighbours' counts and shares take in part of that weight.", "These states are calculated without spin–orbit coupling, which would split Se 4p."], "caution": "The crystal's structure or ground state is in some doubt; see the notes after the results.", "values": {"filled_shells": {"Zr 4d": {"electrons_per_atom": 2.9, "centre_eV": -3.55, "lower_mark_eV": null, "upper_mark_eV": -1.0}, "C 2p": {"electrons_per_atom": 3.3, "centre_eV": -3.64, "lower_mark_eV": -5.0, "upper_mark_eV": -2.8}, "Se 4p": {"electrons_per_atom": 4.6, "centre_eV": -4.86, "lower_mark_eV": -6.6, "upper_mark_eV": -2.8}}, "states_at_the_fermi_level_per_eV_per_atom": 0.11, "mean_states_per_eV_per_atom_in_ranges_from_the_fermi_level": {"−1.5 to 0 eV": 0.25, "−0.3 to 0 eV": 0.063, "0 to 0.3 eV": 0.19, "0 to 1.5 eV": 0.48}, "shares_at_the_fermi_level_percent": {"Zr 4d": 85, "C 2p": 5, "Se 4p": 4, "the rest": 6}, "states_at_the_fermi_level_per_eV_per_atom_of_its_element": {"Zr 4d": 0.19, "C 2p": 0.024, "Se 4p": 0.016}}, "structure": {"cell": {"a": 3.462, "c": 19.038}, "sites": [["Zr", "3a", 0, 0, 0], ["Zr", "3a", 0, 0, 0.2048], ["C", "3a", 0, 0, 0.5982], ["Se", "3a", 0, 0, 0.7685]], "relaxed_in": "r²SCAN", "starting_structure": "a calculated one from the Alexandria database"}, "ground_state": {"method": "r²SCAN", "program": "our DFT code", "energy_above_hull_meV_per_atom": 22, "magnetic_order": "none"}, "notes_on_the_results": {"notes": ["Part of Zr 4d lies far down, among the s bands, which pull its lower mark down to −9.0 eV, so that isn't given as a value.", "Within 1.5 eV of the Fermi level the density of states, per eV and atom and averaged over about 0.1 eV, is highest (0.71) at the upper end of that range. Within 1.5 eV of the Fermi level it is lowest (0.058) at −0.15 eV.", "The remaining notes are on the crystal's structure and ground state.", "The crystal lies 22 meV per atom above another structure of this formula, one built by analogy with a form of Zr₂CS, in space group P6_3/mmc."]}, "run_times": {"this_property": ["Our DFT code, r²SCAN single point with density of states (4 atoms, 12×12×12 k-mesh, 22×22×22 k-mesh for the density of states): 20 s on 16 vCPUs (AMD EPYC)."]}}